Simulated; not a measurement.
{"formula": "CsTl2TiBr6", "space_group": "C2/m", "property": "band gap", "method": {"name": "HSE06, without phonons or spin–orbit coupling, but for the values that name the coupling", "program": "dft", "known_error": "In our tests on 44 magnetic insulators of 3d metals, HSE06 missed the measured gap, mostly an edge of absorption, by 0.7 eV on average, and was usually too wide."}, "notes": ["Whether the gap is direct is judged in the zone of the magnetic cell, which is twice as large as the crystal's primitive cell and folds its bands.", "Excitations within a partly filled d shell can absorb light far below this gap.", "That is with the moments along c, and is only an estimate, since a magnet's band edges may be other states in the two methods.", "The remaining notes are on the crystal's structure and ground state.", "r²SCAN+U+rVV10 can choose the wrong magnetic order, or give one to a crystal that really has none.", "A U can give moments to a compound with one d electron that really has none, as it does the metal SrVO₃, and VO₂, whose ions really pair.", "With a U, an order of the d orbitals can distort a crystal far more than it really does."], "caution": "The crystal's structure or ground state is in some doubt; see the notes after the results.", "structure": {"cell": {"a": 12.485, "b": 7.473, "c": 8.42, "beta": 113.34}, "sites": [["Cs", "2a", 0, 0, 0], ["Tl", "4i", 0.2103, 0, 0.694], ["Ti", "2d", 0, 0.5, 0.5], ["Br", "4i", 0.3173, 0, 0.2131], ["Br", "8j", 0.0908, 0.256, 0.3717]], "relaxed_in": "r²SCAN+U+rVV10 (U = 1.4 eV on Ti)", "starting_structure": "a calculated one from the Alexandria database"}, "values": {"band_gap_eV": 2.64, "gap_type": "indirect", "least_direct_gap_eV": 2.72, "band_gap_with_spin_orbit_eV": 2.63, "sizes_of_the_largest_moments_within_atomic_spheres_μB": {"Ti": 0.86}}, "ground_state": {"method": "r²SCAN+U+rVV10", "program": "dft", "energy_above_hull_meV_per_atom": 64, "band_gap_eV": 1.79, "band_gap_with_spin_orbit_eV": 1.78, "magnetic_order": "antiferromagnetic", "kind_of_order_is_decided_in_this_method": false}, "notes_on_the_results": {"notes": ["The gap with spin–orbit coupling is HSE06's, less the 0.01 eV that the coupling takes from the gap in r²SCAN+U+rVV10 on this structure.", "The remaining notes are on the crystal's structure and ground state.", "The crystal's relaxation began in space group R3 with 10 atoms in the primitive cell, and didn't keep that symmetry, though it ended within 0.03 Å of some that it had lacked.", "The magnetic order is undecided, since the lowest states are too close to rank with confidence."]}, "run_times": {"this_property": ["HSE06 single point with band energies (20 atoms, 12 k-points, bands at 7 k-points, spin-polarised): 66 s on 32 vCPUs (Intel Xeon)."]}}